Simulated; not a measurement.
{"title": "Infrared bands before and after a step. First ligand exchange, on hydroxylated α-Al₂O₃(0001), with 15.3 bridging OH per nm²: SiMe₃Cl binds at O–H and loses Cl as HCl", "sort": "first ligand exchange", "process": "Steps of this sort occur in an inhibitor's adsorption for area-selective deposition. These molecules and this surface are one of many combinations that were calculated for comparison, and need not be a working process.", "equation": "O–H* + SiMe₃Cl → O–SiMe₃* + HCl", "notation": "A star marks what is bound to the surface. Me is methyl.", "surface": "hydroxylated α-Al₂O₃(0001), with 15.3 bridging OH per nm²", "molecules": ["SiMe₃Cl, chlorotrimethylsilane", "HCl, hydrogen chloride"], "series": [{"series": "on several surfaces: SiMe₃Cl binds at X–H and loses Cl as HCl", "what_changes": "the surface", "here": "hydroxylated α-Al₂O₃(0001), with 15.3 bridging OH per nm²"}, {"series": "on hydroxylated α-Al₂O₃(0001), with 15.3 bridging OH per nm²: SiMe₃L binds at O–H and loses L as HL", "what_changes": "the ligand L", "here": "Cl"}, {"series": "on hydroxylated α-Al₂O₃(0001), with 15.3 bridging OH per nm²: a precursor of Si binds at O–H and loses Cl as HCl", "what_changes": "the rest of the precursor", "here": "SiMe₃Cl"}], "method": {"structures": "The slab was cut from the bulk crystal, with 4 Al–O₃–Al layers, of which the lowest is held. Each outer Al was replaced by three H. Its back is bare and relaxed. The cell has r²SCAN+rVV10's own lattice constants. A learned potential (or in a few steps a rule) proposed the step's product, and r²SCAN+rVV10 in our DFT code relaxed it and the surface before the step. Lower forms may exist. The periodic cell is 12.58 by 12.58 Å at 120°, with about 10 Å of vacuum along z. For this record each method relaxed all but the 35 held atoms again, in that same cell, by our quasi-Newton optimiser on VASP's forces, to 0.015 eV/Å unless a doubt says otherwise.", "dft": "Plane-wave PAW DFT in VASP 6.6.1, with a cutoff of 520 eV, the Γ point alone, Gaussian smearing of 0.01 eV, a dipole correction, and no spin unless a note says so. A value is r²SCAN+rVV10's unless it names another method.", "vibrations": "Each method's force constants are from central differences of its forces, at ±0.03 Å, or ±0.015 Å for an H on C, N, O, F or another H. Only the atoms whose positions are listed move: the added and the reacting groups, some other groups whose bond to H the step stretches, shortens or turns, and some of the atoms that hold them. The others are held in place, and atoms that a translation of the slab relates share their constants.", "bands": "A band gathers nearby modes with one assignment, and gives their summed intensity and their mean wavenumber, weighted by the intensities of r²SCAN+rVV10's modes. Another method's modes, and those with every moving H replaced by D, are matched by overlap, and left out where that is poor. Modes under 300 cm⁻¹ aren't given, nor the slab's own, nor most that are dark because like groups move out of phase. A band's coupling is the kinetic energy that the held neighbours would have as free masses, as a share of its own. It's stated from 4%, where the band is less sure, and the band is left out from 8%, or from 30% for a ligand's own motion. Some that are given still lie among the slab's own phonons, and would mix with them.", "assignments": "Our code makes the assignments, by each bond's share of the potential energy and the bends' kinetic energies. Shares are rough for bends, and for bonds in a ring or a bridge, so a name with a share under half is unsure too. “On” lists a group's bonded neighbours, and a dash says nothing of a bond's order. Symmetric and antisymmetric compare a bridge's bonds to like atoms, and otherwise the like bonds of the atom that is named first. A skeletal bend changes the directions of the named atom's bonds to heavy atoms. Its share is scaled down above 1100 cm⁻¹, where such motion is mostly recoil. A group is called hydrogen-bonded if its H points towards a C, N, O or F within 2.2 Å, and weakly so within 2.6 Å. Those limits are 2.3 and 2.9 Å for a heavier chalcogen or halogen, and 1.8 and 2.05 Å for a hydride. A force constant is the Cartesian one between the bond's two atoms, along the bond, and not a valence one.", "intensities": "An intensity is the usual double-harmonic one, per mole of cells, for only the named directions of the field. The normal one is from the slope of the whole cell's dipole, so it includes the slab's screening, and is that for a field in the vacuum. That slope is found from the forces in fields of ±0.1 V/Å in PBEsol, and otherwise from the displacements. The in-plane one sums both directions, from PBEsol's Born charges by perturbation theory, with no dipole correction. These are rough on so few k-points, and what their sum misses zero by is taken off the slab's own heavy atoms. ", "anharmonicity": "“With anharmonicity” is an estimate for stretches of H, which takes each bond as a Morse oscillator whose exponent is from DFT's forces at ±0.06 Å, with one exponent for all of a carbon's H. It's rough for hydrogen-bonded groups."}, "known_errors": ["Against 27 measured bands of groups on oxides and nitrides, mostly as powders or films, r²SCAN+rVV10's wavenumbers (with anharmonicity for stretches of H, and otherwise harmonic) are a median 1.5% off, or 27 cm⁻¹, with 11 too high. 25 are within 6%, and the worst is 9% off. Of 24 differences of 20 cm⁻¹ or more between like bands, 19 have the right sign, and their median error is 60%. 2 more measured bands couldn't be matched with a calculated one. 1 hadn't finished, and couldn't turn the verdict. That missed our marks, which were a median of 2.5%, nine in ten within 6%, four signs in five, and differences to 50%.", "Intensities weren't checked on surfaces. In 21 measured bands of 8 small gases, r²SCAN+rVV10's are a median 18% off, and lie between 0.7 and 1.6 times the measured ones, which are themselves unsure by 10 to 20%.", "The former's intensities of over 10 km/mol changed by a median of under 1% (at most 87%).", "The former's intensities of over 10 km/mol changed by a median 3% (at most 25%).", "Wavenumbers are unscaled, and are for this one structure at rest, with its periodic images moving in phase. Overtones, Fermi resonances, line widths, temperature, other conformers and sites, and coupling to groups that are held are all left out."], "before_the_step": {"moving_atoms": "H₅O₅", "modes_given": "11 of 30", "bands": [{"assignment": "O–H stretch of OH on two Al", "at": "O121 O122 O124", "modes": 3, "harmonic_per_cm": {"r²SCAN+rVV10": 3865, "rev-vdW-DF2": 3732, "PBEsol": 3757, "HSE06-D3(BJ)": 3936}, "with_anharmonicity_per_cm": 3678, "harmonic_with_D_per_cm": 2813, "bond_Å": {"r²SCAN+rVV10": 0.957, "rev-vdW-DF2": 0.968, "PBEsol": 0.968, "HSE06-D3(BJ)": 0.953}, "force_constant_eV_per_Å2": 51.1}, {"assignment": "O–H stretch of OH on two Al", "at": "O114", "modes": 1, "harmonic_per_cm": {"r²SCAN+rVV10": 3806, "rev-vdW-DF2": 3672, "PBEsol": 3674, "HSE06-D3(BJ)": 3877}, "with_anharmonicity_per_cm": 3619, "harmonic_with_D_per_cm": 2769, "bond_Å": {"r²SCAN+rVV10": 0.961, "rev-vdW-DF2": 0.972, "PBEsol": 0.973, "HSE06-D3(BJ)": 0.957}, "force_constant_eV_per_Å2": 49.2}, {"assignment": "O–H stretch of hydrogen-bonded OH on two Al", "at": "O128", "modes": 1, "harmonic_per_cm": {"r²SCAN+rVV10": 3584, "rev-vdW-DF2": 3429, "PBEsol": 3403, "HSE06-D3(BJ)": 3661}, "with_anharmonicity_per_cm": 3375, "harmonic_with_D_per_cm": 2609, "normal_intensity_km_per_mol": {"r²SCAN+rVV10": 0.3, "rev-vdW-DF2": 0.2, "PBEsol": 0.2, "HSE06-D3(BJ)": 0.4}, "bond_Å": {"r²SCAN+rVV10": 0.973, "rev-vdW-DF2": 0.986, "PBEsol": 0.989, "HSE06-D3(BJ)": 0.969}, "force_constant_eV_per_Å2": 43.7, "hydrogen_bond": "2.08 Å from H to O"}, {"assignment": "bend of OH on two Al", "at": "O114 O128", "modes": 1, "harmonic_per_cm": {"r²SCAN+rVV10": 968, "rev-vdW-DF2": 960, "PBEsol": 960, "HSE06-D3(BJ)": 977}, "harmonic_with_D_per_cm": 726}, {"assignment": "bend of OH on two Al", "at": "O114 O128", "modes": 2, "harmonic_per_cm": {"r²SCAN+rVV10": 917, "rev-vdW-DF2": 897, "PBEsol": 889, "HSE06-D3(BJ)": 924}, "range_per_cm": [910, 926], "harmonic_with_D_per_cm": 694}, {"assignment": "bend of OH on two Al", "at": "O122 O124", "coupling_percent": 7, "modes": 2, "harmonic_per_cm": {"r²SCAN+rVV10": 807, "rev-vdW-DF2": 791, "PBEsol": 779, "HSE06-D3(BJ)": 819}, "range_per_cm": [805, 815], "harmonic_with_D_per_cm": 637}, {"assignment": "bend of OH on two Al", "at": "O114 O121 O124", "coupling_percent": 6, "modes": 1, "harmonic_per_cm": {"r²SCAN+rVV10": 764, "rev-vdW-DF2": 749, "PBEsol": 737, "HSE06-D3(BJ)": 774}, "harmonic_with_D_per_cm": 610, "normal_intensity_km_per_mol": {"r²SCAN+rVV10": 3.6, "rev-vdW-DF2": 4.3, "PBEsol": 6.3, "HSE06-D3(BJ)": 4.3}}], "strongest_left_out_for_their_coupling": ["bend of OH on two Al", "Al–O stretch of OH on two Al", "skeletal bend at OH on two Al", "symmetric Al–O stretch of OH on two Al"], "positions_Å": "O114 1.55 6.67 11.35; O121 0.62 4.21 11.31; O122 -0.28 8.88 11.31; O124 4.21 7.32 11.31; O128 3.17 4.65 11.37; H135 1.95 6.38 12.18; H141 0.79 4.47 12.22; H142 -0.11 9.14 12.22; H144 4.38 7.58 12.22; H151 3.92 5.27 11.39"}, "after_the_step": {"moving_atoms": "Al₂SiC₃H₁₃O₅", "modes_given": "38 of 72", "bands": [{"assignment": "O–H stretch of weakly hydrogen-bonded OH on two Al", "at": "O122", "share_percent": 80, "mixed_with": "O–H stretch of hydrogen-bonded OH on two Al (20%)", "modes": 1, "harmonic_per_cm": {"r²SCAN+rVV10": 3846, "rev-vdW-DF2": 3712, "PBEsol": 3703, "HSE06-D3(BJ)": 3916}, "with_anharmonicity_per_cm": 3655, "harmonic_with_D_per_cm": 2799, "bond_Å": {"r²SCAN+rVV10": 0.958, "rev-vdW-DF2": 0.969, "PBEsol": 0.97, "HSE06-D3(BJ)": 0.954}, "force_constant_eV_per_Å2": 50.3, "hydrogen_bond": "2.30 Å from H to C"}, {"assignment": "O–H stretch of hydrogen-bonded OH on two Al", "at": "O121", "share_percent": 80, "mixed_with": "O–H stretch of weakly hydrogen-bonded OH on two Al (20%)", "modes": 1, "harmonic_per_cm": {"r²SCAN+rVV10": 3842, "rev-vdW-DF2": 3703, "PBEsol": 3651, "HSE06-D3(BJ)": 3904}, "with_anharmonicity_per_cm": 3646, "harmonic_with_D_per_cm": 2796, "bond_Å": {"r²SCAN+rVV10": 0.957, "rev-vdW-DF2": 0.968, "PBEsol": 0.972, "HSE06-D3(BJ)": 0.953}, "force_constant_eV_per_Å2": 49.8, "hydrogen_bond": "2.01 Å from H to C"}, {"assignment": "O–H stretch of hydrogen-bonded OH on two Al", "at": "O124", "modes": 1, "harmonic_per_cm": {"r²SCAN+rVV10": 3776, "rev-vdW-DF2": 3617, "PBEsol": 3577, "HSE06-D3(BJ)": 3845}, "with_anharmonicity_per_cm": 3570, "harmonic_with_D_per_cm": 2749, "normal_intensity_km_per_mol": {"r²SCAN+rVV10": 0.9, "rev-vdW-DF2": 0.2, "PBEsol": 0.0, "HSE06-D3(BJ)": 0.8}, "bond_Å": {"r²SCAN+rVV10": 0.961, "rev-vdW-DF2": 0.973, "PBEsol": 0.977, "HSE06-D3(BJ)": 0.957}, "force_constant_eV_per_Å2": 48.3, "hydrogen_bond": "2.00 Å from H to O"}, {"assignment": "O–H stretch of hydrogen-bonded OH on two Al", "at": "O128", "modes": 1, "harmonic_per_cm": {"r²SCAN+rVV10": 3720, "rev-vdW-DF2": 3564, "PBEsol": 3527, "HSE06-D3(BJ)": 3795}, "with_anharmonicity_per_cm": 3519, "harmonic_with_D_per_cm": 2708, "normal_intensity_km_per_mol": {"r²SCAN+rVV10": 0.5, "rev-vdW-DF2": 0.5, "PBEsol": 0.5, "HSE06-D3(BJ)": 0.6}, "bond_Å": {"r²SCAN+rVV10": 0.963, "rev-vdW-DF2": 0.975, "PBEsol": 0.978, "HSE06-D3(BJ)": 0.959}, "force_constant_eV_per_Å2": 47.2, "hydrogen_bond": "2.02 Å from H to O"}, {"assignment": "antisymmetric C–H stretch of CH₃ on Si", "at": "C156 C160 C164", "modes": 6, "harmonic_per_cm": {"r²SCAN+rVV10": 3084, "rev-vdW-DF2": 2999, "PBEsol": 3026, "HSE06-D3(BJ)": 3116}, "range_per_cm": [3069, 3121], "with_anharmonicity_per_cm": 2956, "harmonic_with_D_per_cm": 2281, "normal_intensity_km_per_mol": {"r²SCAN+rVV10": 28, "rev-vdW-DF2": 26, "PBEsol": 16, "HSE06-D3(BJ)": 23}, "in_plane_intensity_km_per_mol": {"PBEsol": 50}, "bond_Å": {"r²SCAN+rVV10": 1.094, "rev-vdW-DF2": 1.103, "PBEsol": 1.104, "HSE06-D3(BJ)": 1.093}, "force_constant_eV_per_Å2": 30.0}, {"assignment": "symmetric C–H stretch of CH₃ on Si", "at": "C156 C160 C164", "modes": 3, "harmonic_per_cm": {"r²SCAN+rVV10": 3003, "rev-vdW-DF2": 2924, "PBEsol": 2938, "HSE06-D3(BJ)": 3034}, "range_per_cm": [2994, 3011], "by_field_per_cm": {"normal": 3010, "in_plane": 3000}, "with_anharmonicity_per_cm": 2875, "harmonic_with_D_per_cm": 2157, "normal_intensity_km_per_mol": {"r²SCAN+rVV10": 8.9, "rev-vdW-DF2": 8.7, "PBEsol": 8.3, "HSE06-D3(BJ)": 8.5}, "in_plane_intensity_km_per_mol": {"PBEsol": 24}, "bond_Å": {"r²SCAN+rVV10": 1.095, "rev-vdW-DF2": 1.104, "PBEsol": 1.105, "HSE06-D3(BJ)": 1.094}, "force_constant_eV_per_Å2": 29.8}, {"assignment": "antisymmetric deformation of CH₃ on Si", "at": "C156 C160 C164", "modes": 6, "harmonic_per_cm": {"r²SCAN+rVV10": 1470, "rev-vdW-DF2": 1428, "PBEsol": 1403, "HSE06-D3(BJ)": 1475}, "range_per_cm": [1436, 1487], "harmonic_with_D_per_cm": 1061, "normal_intensity_km_per_mol": {"r²SCAN+rVV10": 9.0, "rev-vdW-DF2": 8.7, "PBEsol": 11, "HSE06-D3(BJ)": 9.1}, "in_plane_intensity_km_per_mol": {"PBEsol": 5.9}}, {"assignment": "umbrella of CH₃ on Si", "at": "C156 C160 C164", "modes": 3, "harmonic_per_cm": {"r²SCAN+rVV10": 1246, "rev-vdW-DF2": 1217, "PBEsol": 1186, "HSE06-D3(BJ)": 1254}, "range_per_cm": [1233, 1259], "by_field_per_cm": {"normal": 1255, "in_plane": 1243}, "harmonic_with_D_per_cm": 991, "normal_intensity_km_per_mol": {"r²SCAN+rVV10": 31, "rev-vdW-DF2": 28, "PBEsol": 35, "HSE06-D3(BJ)": 33}, "in_plane_intensity_km_per_mol": {"PBEsol": 96}}, {"assignment": "bend of OH on two Al", "at": "O124 O128", "modes": 1, "harmonic_per_cm": {"r²SCAN+rVV10": 1039, "rev-vdW-DF2": 1041, "PBEsol": 1041, "HSE06-D3(BJ)": 1054}, "harmonic_with_D_per_cm": 774}, {"assignment": "Si–O stretch of O on two Al and Si", "at": "O114", "share_percent": 44, "mixed_with": "skeletal bend at Si on three C and O (26%)", "modes": 1, "harmonic_per_cm": {"r²SCAN+rVV10": 918, "rev-vdW-DF2": 890, "PBEsol": 891, "HSE06-D3(BJ)": 930}, "harmonic_with_D_per_cm": 885, "bond_Å": {"r²SCAN+rVV10": 1.658, "rev-vdW-DF2": 1.675, "PBEsol": 1.671, "HSE06-D3(BJ)": 1.653}, "force_constant_eV_per_Å2": 21.5}, {"assignment": "bend of OH on two Al", "at": "O121 O122", "share_percent": 50, "mixed_with": "rock of CH₃ on Si (30%)", "modes": 2, "harmonic_per_cm": {"r²SCAN+rVV10": 853, "rev-vdW-DF2": 834, "PBEsol": 830, "HSE06-D3(BJ)": 864}, "range_per_cm": [844, 868], "by_field_per_cm": {"normal": 868, "in_plane": 853}, "harmonic_with_D_per_cm": 681}, {"assignment": "rock of CH₃ on Si", "at": "C156 C160 C164", "share_percent": 55, "mixed_with": "bend of OH on two Al (22%)", "modes": 3, "harmonic_per_cm": {"r²SCAN+rVV10": 834, "rev-vdW-DF2": 817, "PBEsol": 812, "HSE06-D3(BJ)": 843}, "range_per_cm": [822, 852], "harmonic_with_D_per_cm": 697}, {"assignment": "bend of OH on two Al", "at": "O124 O128", "share_percent": 57, "mixed_with": "rock of CH₃ on Si (21%)", "modes": 2, "harmonic_per_cm": {"r²SCAN+rVV10": 793, "rev-vdW-DF2": 782, "PBEsol": 778, "HSE06-D3(BJ)": 803}, "range_per_cm": [782, 806], "by_field_per_cm": {"normal": 783, "in_plane": 793}}, {"assignment": "rock of CH₃ on Si", "at": "C156 C160 C164", "share_percent": 49, "mixed_with": "bend of OH on two Al (26%)", "modes": 2, "harmonic_per_cm": {"r²SCAN+rVV10": 765, "rev-vdW-DF2": 750, "PBEsol": 737, "HSE06-D3(BJ)": 769}, "range_per_cm": [762, 766]}, {"assignment": "antisymmetric Si–C stretch of CH₃ on Si", "at": "C156 C160 C164", "share_percent": 65, "mixed_with": "rock of CH₃ on Si (27%)", "modes": 2, "harmonic_per_cm": {"r²SCAN+rVV10": 670, "rev-vdW-DF2": 652, "PBEsol": 652, "HSE06-D3(BJ)": 676}, "range_per_cm": [660, 672], "normal_intensity_km_per_mol": {"r²SCAN+rVV10": 0.2, "rev-vdW-DF2": 0.5, "PBEsol": 1.3, "HSE06-D3(BJ)": 0.5}, "bond_Å": {"r²SCAN+rVV10": 1.881, "rev-vdW-DF2": 1.892, "PBEsol": 1.884, "HSE06-D3(BJ)": 1.879}, "force_constant_eV_per_Å2": 13.8}, {"assignment": "Al–O stretch of OH on two Al", "at": "O124", "share_percent": 72, "coupling_percent": 5, "modes": 1, "harmonic_per_cm": {"r²SCAN+rVV10": 665, "rev-vdW-DF2": 649, "PBEsol": 645, "HSE06-D3(BJ)": 665}, "bond_Å": {"r²SCAN+rVV10": 1.805, "rev-vdW-DF2": 1.815, "PBEsol": 1.815, "HSE06-D3(BJ)": 1.805}, "force_constant_eV_per_Å2": 11.2}, {"assignment": "rock of CH₃ on Si", "at": "C156 C160 C164", "modes": 1, "harmonic_per_cm": {"r²SCAN+rVV10": 663, "rev-vdW-DF2": 658, "PBEsol": 642, "HSE06-D3(BJ)": 675}, "harmonic_with_D_per_cm": 499, "normal_intensity_km_per_mol": {"r²SCAN+rVV10": 0.2, "rev-vdW-DF2": 0.0, "PBEsol": 0.2, "HSE06-D3(BJ)": 0.0}, "in_plane_intensity_km_per_mol": {"PBEsol": 0.2}}, {"assignment": "symmetric Si–C stretch of CH₃ on Si", "at": "C156 C160 C164", "share_percent": 54, "coupling_percent": 5, "modes": 1, "harmonic_per_cm": {"r²SCAN+rVV10": 643, "rev-vdW-DF2": 625, "PBEsol": 628, "HSE06-D3(BJ)": 649}, "bond_Å": {"r²SCAN+rVV10": 1.883, "rev-vdW-DF2": 1.894, "PBEsol": 1.886, "HSE06-D3(BJ)": 1.881}, "force_constant_eV_per_Å2": 13.7}], "strongest_left_out_for_their_coupling": ["Al–O stretch of OH on two Al", "bend of OH on two Al", "skeletal bend at Al on six O", "torsion of CH₃ on Si", "skeletal bend at Si on three C and O"]}, "difference_spectrum": {"about": "r²SCAN+rVV10's harmonic spectrum of the moving groups alone, after the step less before, for a field along the normal, with Gaussian lines 20 cm⁻¹ wide at half height. A band that only shifts makes a loss beside a gain, though one of the two can be too low or too weak to be listed. Gases aren't included. Nor are any groups that were held, whose intensities can change by as much or more, as an adsorbate screens or turns them.", "peaks": [{"per_cm": 3868, "mostly": "O–H stretch of OH on two Al"}, {"per_cm": 3845, "mostly": "O–H stretch of weakly hydrogen-bonded OH on two Al"}, {"per_cm": 3806, "mostly": "O–H stretch of OH on two Al"}, {"per_cm": 3085, "gain": 20, "mostly": "antisymmetric C–H stretch of CH₃ on Si"}, {"per_cm": 3011, "gain": 8.4, "mostly": "symmetric C–H stretch of CH₃ on Si"}, {"per_cm": 1487, "gain": 7.5, "mostly": "antisymmetric deformation of CH₃ on Si"}, {"per_cm": 1436, "gain": 1.2, "mostly": "antisymmetric deformation of CH₃ on Si"}, {"per_cm": 1259, "gain": 26, "mostly": "umbrella of CH₃ on Si"}, {"per_cm": 1234, "mostly": "umbrella of CH₃ on Si"}], "held_groups": "By PBEsol's forces in fields of ±0.1 V/Å, and with each bond as a local mode, the held bonds' stretches' summed normal intensity goes from 85 to 81 km/mol for 16 O–H."}, "run_times": ["r²SCAN+rVV10 relaxation in VASP, after a rough warm-up in PBEsol, 2 runs (154 to 166 atoms): 2,614 to 2,702 s each on 32 vCPUs (AMD EPYC).", "r²SCAN+rVV10 force constants and dipole derivatives by finite differences in VASP, after a rough warm-up in PBEsol, 11 runs (154 to 166 atoms): 2,465 to 6,396 s each on 32 vCPUs (AMD EPYC, Intel Xeon).", "rev-vdW-DF2 relaxation in VASP, after a rough warm-up in PBEsol, 2 runs (154 to 166 atoms): 1,733 to 6,651 s each on 16 vCPUs (AMD EPYC).", "rev-vdW-DF2 force constants and dipole derivatives by finite differences in VASP, after a rough warm-up in PBEsol, 9 runs (154 to 166 atoms): 1,138 to 11,936 s each on 16 vCPUs (AMD EPYC, Intel Xeon).", "PBEsol relaxation in VASP, after a rough warm-up in PBEsol, 2 runs (154 to 166 atoms): 1,087 to 1,865 s each on 16 vCPUs (AMD EPYC, Intel Xeon).", "PBEsol force constants and dipole derivatives by finite differences in VASP, after a rough warm-up in PBEsol, 9 runs (154 to 166 atoms): 951 to 3,254 s each on 16 vCPUs (AMD EPYC, Intel Xeon).", "PBEsol Born charges by perturbation theory in VASP, after a rough warm-up in PBEsol, 2 runs (154 to 166 atoms): 4,507 to 9,530 s each on 16 vCPUs (AMD EPYC).", "PBEsol forces in two fields along the normal in VASP, after a rough warm-up in PBEsol, 2 runs (154 to 166 atoms): 464 to 618 s each on 16 vCPUs (AMD EPYC).", "HSE06-D3(BJ) relaxation in VASP, after a rough warm-up in PBEsol, 3 runs (154 to 166 atoms): 2,552 to 25,104 s each on 32 vCPUs (AMD EPYC, Intel Xeon).", "HSE06-D3(BJ) force constants and dipole derivatives by finite differences in VASP, after a rough warm-up in PBEsol, 15 runs (154 to 166 atoms): 9,011 to 23,268 s each on 32 vCPUs (AMD EPYC, Intel Xeon)."]}